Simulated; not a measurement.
{"formula": "MoZn7", "space_group": "Fm-3m", "property": "Bader charges", "method": {"name": "r²SCAN, with Bader's analysis of the density", "program": "our DFT code", "known_error": "In our tests on over 100 crystals, our DFT code's and VASP's mean charges of an element differed by 0.01 e in the median, and by about 0.3 e at most, in perchlorates, where our DFT code's match a calculation with all the electrons."}, "notes": ["Sites are numbered by element in the order of the structure's list, and are given only where an element's atoms differ by 0.05 e or more.", "A Bader charge is not an oxidation state: in a salt it's usually smaller, and in an alloy it also counts how the atoms share the space.", "Our own script averages the atoms' charges, and gives any maximum of the density on a bond between two like atoms of a non-metal or metalloid to those atoms.", "Electrons between the atoms, as in an electride, count as an atom's unless the density has a maximum there."], "values": {"mean_charges_e": {"Mo": 0.15, "Zn": -0.02}, "charges_of_unlike_sites_e": {"Zn1": 0.16, "Zn2": -0.05}, "mean_basin_volumes_Å3": {"Mo": 17.0, "Zn": 13.9}}, "structure": {"cell": {"a": 7.703}, "sites": [["Mo", "4a", 0, 0, 0], ["Zn", "4b", 0.5, 0.5, 0.5], ["Zn", "24d", 0, 0.25, 0.25]], "relaxed_in": "r²SCAN", "starting_structure": "a calculated one from the Materials Project"}, "ground_state": {"method": "r²SCAN", "program": "our DFT code", "energy_above_hull_meV_per_atom": 23, "magnetic_order": "none"}, "run_times": {"this_property": ["Our DFT code, r²SCAN single point with Bader charges (8 atoms, 9×9×9 k-mesh): 16 s on 4 vCPUs (Intel Xeon)."]}}